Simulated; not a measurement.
{"material": "amorphous Si₅₉B₂₉Al₇Ba₅ oxide", "nominal_atomic_percent": {"Al": 2.53, "B": 10.47, "Ba": 1.81, "O": 63.9, "Si": 21.3}, "how_its_cells_were_made": "The learned potential PET-MAD-S 1.6 cooled 6 melts of about 100 atoms (starting temperature 4100 to 4500 K) at 110 to 120 K/ps, with its pressure corrected to DFT's, to 45% of their starting temperature, and then to 300 K in a few ps. VASP, in r²SCAN+rVV10 without spin, then relaxed each glass's atoms and volume at 0 K. Springs kept the hot anions from pairing. So fast a quench leaves more disorder than a real glass has, and the composition may really crystallise or unmix.", "cell": "Number 6 of 6. One cell's values scatter about the glass's.", "atoms_in_the_cell": {"Al": 3, "B": 11, "Ba": 2, "O": 65, "Si": 21}, "structure": {"method": "A learned potential's quench, last relaxed in r²SCAN+rVV10 by our DFT code.", "cubic_cell_side_angstrom": 11.477, "positions_angstrom": {"Al": [[8.41, 1.1, 0.88], [10.82, 5.56, 8.16], [5.79, 4.28, 9.74]], "B": [[1.18, 11.34, 4.78], [7.68, 6.52, 2.58], [7.06, 9.03, 11.01], [7.0, 4.96, 4.32], [11.32, 8.75, 1.04], [2.23, 7.78, 8.4], [8.62, 0.78, 4.46], [1.63, 2.07, 5.96], [6.55, 3.88, 6.29], [8.26, 0.84, 8.12], [3.75, 5.74, 8.13]], "Ba": [[4.7, 7.25, 5.03], [5.5, 3.08, 1.48]], "O": [[3.58, 4.46, 1.04], [9.02, 11.41, 8.81], [8.83, 2.01, 7.73], [6.74, 0.98, 0.32], [9.62, 1.0, 11.14], [5.8, 2.83, 6.69], [1.45, 8.37, 9.52], [8.2, 9.03, 3.21], [10.29, 9.24, 1.74], [6.81, 6.79, 1.61], [7.64, 3.9, 3.77], [4.88, 5.28, 8.65], [7.23, 3.53, 9.17], [7.78, 4.2, 6.74], [11.36, 1.25, 9.17], [4.44, 6.95, 0.51], [11.17, 7.88, 11.47], [1.78, 10.96, 8.89], [8.75, 8.48, 5.72], [6.96, 0.57, 7.79], [8.03, 9.1, 0.5], [1.36, 1.21, 4.92], [6.05, 4.74, 5.29], [4.99, 8.73, 3.28], [3.08, 6.82, 8.75], [5.36, 10.26, 1.1], [6.59, 10.17, 10.39], [9.02, 6.38, 2.39], [0.59, 5.15, 7.02], [1.96, 6.45, 0.03], [0.15, 6.42, 2.94], [4.8, 2.96, 10.34], [5.22, 11.4, 3.39], [9.42, 1.84, 4.13], [7.27, 1.03, 4.55], [4.46, 1.29, 8.29], [9.12, 11.01, 4.8], [9.95, 6.89, 7.44], [8.59, 11.26, 1.99], [2.44, 1.84, 9.76], [9.74, 4.31, 8.54], [10.19, 4.18, 3.21], [5.1, 0.45, 5.95], [2.06, 8.28, 7.15], [8.46, 2.61, 1.76], [3.27, 5.28, 6.93], [1.1, 9.11, 1.41], [3.09, 10.35, 2.41], [4.45, 0.39, 10.74], [0.85, 10.82, 3.56], [1.95, 3.37, 5.61], [11.02, 10.38, 10.22], [11.37, 9.54, 7.77], [6.71, 10.0, 5.16], [1.85, 8.37, 3.82], [0.18, 6.08, 9.58], [1.39, 10.48, 5.84], [11.34, 8.21, 5.56], [9.84, 6.2, 4.88], [1.6, 1.67, 7.25], [6.53, 7.81, 10.68], [1.97, 5.94, 4.87], [6.23, 5.16, 11.18], [7.08, 6.23, 3.84], [2.81, 6.45, 2.5]], "Si": [[3.21, 5.98, 0.98], [1.87, 4.9, 6.15], [10.19, 5.8, 3.37], [0.79, 9.14, 6.48], [1.62, 6.77, 3.52], [8.24, 9.62, 4.72], [0.63, 9.87, 9.16], [1.71, 9.66, 2.81], [4.68, 10.08, 2.55], [0.79, 7.04, 10.64], [6.05, 11.43, 4.75], [8.43, 3.55, 8.12], [5.8, 11.22, 11.35], [6.0, 6.66, 0.21], [5.64, 1.31, 7.22], [10.21, 0.32, 9.86], [4.05, 1.66, 9.81], [8.97, 3.11, 3.19], [1.43, 1.1, 8.74], [8.75, 9.69, 1.81], [9.95, 7.42, 5.96]]}}, "density": {"method": "The volume that VASP's r²SCAN+rVV10 gave after the learned potential's quench.", "known_error": "It was 4% from the measured density (root mean square) in 45 oxide glasses and dense films.", "g_per_cm3": 2.31}, "thermal_conductivity": {"method": "Calculated by the harmonic theory of Allen and Feldman, in r²SCAN+rVV10 without spin, by our plane-wave PAW DFT code. That relaxed the cell's atoms again at its volume, to 0.003 eV/Å, and found its force constants by perturbation theory, at 500 eV and Γ. They were interpolated to 4×4×4 wavevectors, with the long-ranged forces of the Born charges. A mode's diffusivity sums its couplings to the others by the heat flux, and we gave that sum's delta function a Gaussian's standard deviation of 1.5 meV, which is four spacings of the lower half of the modes. The modes have Bose–Einstein statistics, and the structure is frozen at every temperature. Anharmonicity, the long free paths of sound waves, any electrons' heat and a film's interfaces are left out.", "known_error": "It usually reads low, and it failed its check on films. For about 55 bulk oxide glasses at room temperature, it gave a median 0.8 of the measured value, and 0.65 to 1.1 for eight in ten. About a quarter of those were measured as diffusivities, which we multiplied by our own heat capacities. For 19 oxide and nitride films the median was 0.8 too, but that range was 0.5 to 1.6, and it predicted the changes between one laboratory's films no better than assuming none. In–Zn and In–Ga–Zn oxides read 0.45 to 0.75, and no oxide of Hf or Zr could be checked. Other temperatures are nearly unchecked, and the cold values can be much lower still, as Si₃N₄'s was at 100 K.", "at_300_k_w_per_m_k": 0.728, "along_x_y_and_z_at_300_k_w_per_m_k": [0.708, 0.755, 0.721], "by_temperature_w_per_m_k": {"100 K": 0.373, "150 K": 0.509, "200 K": 0.605, "250 K": 0.675, "300 K": 0.728, "400 K": 0.802, "500 K": 0.849, "600 K": 0.881}}, "dielectric_response": {"method": "Perturbation theory in r²SCAN+rVV10 by our DFT code, on a shifted 2×2×2 mesh, with the ions' part from the harmonic modes at Γ. One soft mode can dominate that part in a cell.", "known_error": "These weren't themselves checked against measurements. In 356 oxide cells both constants were a median 2% above those of a method in VASP, whose static constant erred by about 25% against measured oxides. That one was 1.6 to 1.8 times too high for five of nine films with much La or Zr, and only 0.4 to 0.6 of the four highest measured constants, those of Nb₂O₅, SrTa₂O₆, LaLuO₃ and a bismuth borate.", "electronic_dielectric_constant": 2.18, "static_dielectric_constant": 4.63, "mean_born_charges_e": {"Al": 2.7, "B": 2.23, "Ba": 2.53, "O": -1.6, "Si": 3.17}}, "run_times": ["r²SCAN+rVV10 relaxation, perturbation theory with a field and Allen–Feldman sums in our DFT code (102 atoms): 449 s on 16 vCPUs (AMD EPYC)."]}